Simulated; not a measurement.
{"formula": "CoMnS2", "space_group": "P-4m2", "property": "magnetic moments under pressure", "method": {"name": "r²SCAN+rVV10, from cells of slightly less and more volume with the shape and atoms relaxed, at 0 K", "program": "dft", "known_error": "In our tests of r²SCAN on three strongly magnetic metals, the net moment's fall with pressure was within 12% of the measured one in two of them, but three times too small in YFe₂, and in 29 crystals whose d ln m/d ln V was 1 or more, another meta-GGA found no magnetic order in half, and typically differed by a factor of two in the rest."}, "notes": ["Its molecules, chains or layers are only weakly bound to one another, so the modulus, and any slope per GPa, is rough.", "The remaining notes are on the crystal's structure and ground state.", "Without a U, r²SCAN+rVV10 can turn an insulating sulfide or selenide with moments into a metal, as r²SCAN did GaV₄S₈ in our tests, though most such metals had no gap in HSE06 either.", "r²SCAN+rVV10 can give a metal moments that are too large, or that the real one lacks, and can choose the wrong order."], "caution": "The crystal's structure or ground state is in some doubt; see the notes after the results.", "structure": {"cell": {"a": 3.972, "c": 4.786}, "sites": [["Co", "1a", 0, 0, 0], ["Mn", "1b", 0.5, 0.5, 0], ["S", "2g", 0, 0.5, 0.2565]], "relaxed_in": "r²SCAN+rVV10", "starting_structure": "a calculated one from the Alexandria database"}, "values": {"log_moment_slope_with_log_volume": 0.18, "hydrostatic_bulk_modulus_GPa": 23.1}, "ground_state": {"method": "r²SCAN+rVV10", "program": "dft", "energy_above_hull_meV_per_atom": 160, "magnetic_order": "ferrimagnetic"}, "notes_on_the_results": {"notes": ["With 2% less and more volume (steps of 0.02 in ln V), and the shape and atoms relaxed, in the same magnetic order, the pressure changes by +0.50 and −0.42 GPa, which is a bulk modulus of 23.1 GPa. Each 1% of volume changes a by 0.07% and c by 0.86%.", "The integral of the spin density's size, which is 1.64 μB per atom, changes by −0.38% when squeezed and by +0.35% when stretched, so d ln m/d ln V is 0.18. The net moment doesn't change.", "The remaining notes are on the crystal's structure and ground state.", "The crystal's relaxation moved far from the starting structure.", "Learned potentials relaxed some other structures of this formula and put them higher, and DFT didn't calculate them, so one may still be lower."]}, "run_times": {"this_property": ["r²SCAN+rVV10 relaxation in a fixed cell, 5 runs (4 atoms, 2,744 k-points, spin-polarised): from 17 s (1 step) to 30 s (3 steps) on 16 vCPUs (AMD EPYC), summing to 1.9 min."]}}